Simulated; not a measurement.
{"formula": "LiPuO3", "space_group": "Pnma", "property": "effective masses", "method": {"name": "r²SCAN without spin–orbit coupling or phonons, as the bare bands' conductivity masses, averaged over each edge's carriers at 300 K", "program": "The DFT code and BoltzTraP2 26.3.1", "known_error": "We have no test on magnets or on f bands, whose masses depend strongly on the functional."}, "notes": ["A carrier's mass is the harmonic mean over directions.", "The distance to the next band is the least at one k-point, among the states within 0.1 eV of the edge.", "A density-of-states mass is that of one band with both spins which would hold as many carriers.", "The moments are held in their order, which a real crystal may have lost at 300 K. Another order, even of nearly the same energy, can halve or double a heavy mass.", "In reality an actinide's 5f bands are much changed by spin–orbit coupling and by correlation, which are left out, so the figures for any edge that is made of them are only a rough guide.", "The remaining notes are on the crystal's structure and ground state.", "A partly filled 5f shell has several states in r²SCAN, and a calculation can end in one that is up to 0.1 eV per atom above the lowest, with another gap and another ranking of the magnetic orders.", "r²SCAN puts the filled 5f levels of plutonium too high and the empty ones too low, so the real gap may be much wider than r²SCAN's, as it was by 1.5 to 2 eV in our tests of three dioxides.", "r²SCAN can choose the wrong magnetic order, or give one to a crystal that really has none."], "caution": "Some of these results are doubtful; see the notes after them.", "structure": {"cell": {"a": 5.734, "b": 8.053, "c": 5.452}, "sites": [["Li", "4c", -0.0358, 0.25, 0.4898], ["Pu", "4a", 0, 0, 0], ["O", "4c", 0.4505, 0.25, 0.3703], ["O", "8d", 0.1923, 0.5692, 0.3374]], "relaxed_in": "r²SCAN", "starting_structure": "a calculated one from the Open Quantum Materials Database"}, "values": {"electron_mass_mₑ": 2.3, "electron_masses_by_direction_mₑ": {"along b": 1.7, "along c": 2.6, "along a": 3.2}, "electron_density_of_states_mass_mₑ": 1.8, "effective_density_of_conduction_states_at_300_K_per_cm3": 5.9e+19, "conduction_bottom_at": "Γ", "distance_to_the_next_conduction_band_of_its_spin_eV": 0.0, "distance_to_the_conduction_bottom_of_the_other_spin_eV": 0.91, "hole_mass_mₑ": 2.6, "hole_masses_by_direction_mₑ": {"along c": 2.2, "along a": 2.4, "along b": 3.6}, "hole_density_of_states_mass_mₑ": 1.7, "effective_density_of_valence_states_at_300_K_per_cm3": 5.4e+19, "valence_top_at": "Γ", "distance_to_the_next_valence_band_of_its_spin_eV": 0.11, "distance_to_the_valence_top_of_the_other_spin_eV": 1.4}, "ground_state": {"method": "r²SCAN", "program": "dft", "energy_above_hull_meV_per_atom": 92, "magnetic_order": "ferromagnetic"}, "notes_on_the_results": {"notes": ["The gap of these bands, 0.56 eV, is well under HSE06's, 2.00, so their edges may be other states than the real ones, or have other shapes.", "The remaining notes are on the crystal's structure and ground state.", "Another structure of this formula, one built by analogy with a form of LiUO₃, in space group R3c, lies 19 meV per atom below the crystal.", "The ground state's moments on plutonium are the spins alone, without the orbital moments that spin–orbit coupling brings. The real moments on plutonium, and their order, may be quite different, or they may vanish.", "The gap depends on the magnetic order: on the k-points of the final runs in r²SCAN, an order with opposed spins at +17.2 meV per Pu has a gap about 0.4 eV wider than the given order's."]}, "run_times": {"this_property": ["r²SCAN single point with band energies, 5 runs (20 atoms, 192 k-points, spin-polarised): from 50 s (bands at 50 k-points) to 75 s (bands at 320 k-points) on 16 vCPUs (AMD EPYC), summing to 5.3 min.", "BoltzTraP2, band interpolation and Boltzmann transport (20 atoms, 10 bands, 357 irreducible k-points): 9 s on 4 vCPUs (AMD EPYC).", "Together these used 86 vCPU-minutes."]}}